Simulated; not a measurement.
{"formula": "Ca4Sb2O", "space_group": "I4/mmm", "property": "relaxed structure and formation energy", "method": {"name": "r²SCAN+rVV10", "program": "dft", "known_error": "On compounds with a large volume per atom in our tests, it missed measured formation enthalpies by 0.06 eV per atom and volumes by 1.7% on average. Its competing phases and elements may have used one too. Put on one zero, their energies agreed within 0.13 meV per atom in nine of ten, but about one magnetic run in fifty ended in another state."}, "notes": ["A learned potential took the relaxation's first steps, and DFT finished it. No distortion of lower symmetry was looked for, except any that an order of spins or orbitals brings, so the crystal may be unstable against one.", "The values with spin–orbit coupling rest on a further run, with no atom moved. All the others leave it out.", "The hull is built from a list of measured and predicted phases of these elements, in the same method. Most of those were relaxed by a learned potential and then loosely by DFT, which in a few left the potential's cell as it was.", "A label such as Ca1 counts that element's sites, in the structure's order.", "The formation energy is relative to fcc Ca, rhombohedral Sb and O₂ molecules.", "Our list of phases has no other structure of this formula, so none was compared.", "The gap in r²SCAN+rVV10 is typically 20 to 30% too narrow, by our tests.", "With spin–orbit coupling a gap in r²SCAN+rVV10 is usually too narrow, so it needn't be nearer the real one than the gap without."], "structure": {"cell": {"a": 4.667, "c": 16.214}, "sites": [["Ca", "4c", 0, 0.5, 0], ["Ca", "4e", 0, 0, 0.1651], ["Sb", "4e", 0, 0, 0.3607], ["O", "2a", 0, 0, 0]], "relaxed_in": "r²SCAN+rVV10", "before_relaxation": {"source": "a calculated one from the Open Quantum Materials Database", "space_group": "I4mm", "cell": {"a": 4.688, "c": 16.307}, "sites": [["Ca", "2a", 0, 0, 0], ["Ca", "2a", 0, 0, 0.3302], ["Ca", "4b", 0, 0.5, 0.1633], ["Sb", "2a", 0, 0, 0.5239], ["Sb", "2a", 0, 0, 0.803], ["O", "2a", 0, 0, 0.1602]]}}, "values": {"formation_energy_eV_per_atom": -1.881, "energy_above_hull_meV_per_atom": 0, "cohesive_energy_eV_per_atom": 4.35, "band_gap_eV": 1.23, "gap_is_direct": false, "least_direct_gap_eV": 1.51, "density_g_per_cm3": 3.95, "volume_Å3_per_atom": 25.22, "magnetic_order": "none", "formation_energy_with_spin_orbit_eV_per_atom": -1.88, "band_gap_with_spin_orbit_eV": 1.05, "least_direct_gap_with_spin_orbit_eV": 1.34, "dimensions_of_bonding": 3, "is_polar": false, "nearest_neighbours_Å": {"Ca–O": 2.33, "Ca–Sb": 3.17}, "neighbours": {"Ca1": "2 O at 2.33 Å (180° apart) and 4 Sb at 3.25 Å", "Ca2": "1 O at 2.68 Å and 5 Sb (1 at 3.17 and 4 at 3.33 Å)", "Sb": "9 Ca (1 at 3.17, 4 at 3.25 and 4 at 3.33 Å)", "O": "6 Ca (4 at 2.33 and 2 at 2.68 Å) [OCa₆ octahedron, uneven bonds]"}, "shortest_distances_of_other_pairs_Å": {"Ca–Ca": 3.3}, "lowest_mixture_of_other_formulas": [{"formula": "Ca16Sb11", "space_group": "P-42_1m", "share_of_atoms": 0.551, "formation_energy_eV_per_atom": -1.224, "structure_is_from": "Alexandria"}, {"formula": "CaO", "space_group": "Fm-3m", "share_of_atoms": 0.286, "formation_energy_eV_per_atom": -3.28, "structure_is_from": "the Materials Project"}, {"formula": "Ca5Sb3", "space_group": "Pnma", "share_of_atoms": 0.163, "formation_energy_eV_per_atom": -1.196, "structure_is_from": "the Materials Project"}], "energy_above_that_mixture_meV_per_atom": -74}, "measured": ["Measured at an unlisted temperature: a = 4.677 Å and c = 16.342 Å (Zeitschrift für Naturforschung B 35, 1518, 1980; COD 7221475). The relaxed volume is 1.2% smaller. In the measured cell, the relaxed fractional coordinates put every atom within 0.03 Å of its measured place.", "Measured: volume 25.53 Å³/atom (diffraction)."], "notes_on_the_results": {"notes": ["The crystal's relaxation began in space group I4mm with 7 atoms in the primitive cell, and ended within 0.03 Å of the higher symmetry of space group I4/mmm.", "The relaxed crystal is itself among the listed phases, one from the Materials Project, and the Materials Project or the COD lists a sample in its space group.", "No moments survive from a start with parallel spins.", "The band gap is indirect, from Γ to the zone-boundary point k = (0, 0, 1). The least direct gap lies at a point near k = (0, 0, 0.56). Here k is in the reciprocal axes of the conventional cell."]}, "run_times": {"relaxation_and_ground_state": ["The learned potential PET-MAD, first guess at the structure, which DFT may not use (7 atoms): 11 s on 4 vCPUs (AMD EPYC).", "r²SCAN+rVV10 single point, 2 runs (7 atoms): 7 s (36 k-points) and 13 s (75 k-points, spin-polarised) on 4 vCPUs (AMD EPYC).", "r²SCAN+rVV10 relaxation (7 atoms, 75 k-points, 6 steps): 13 s on 4 vCPUs (AMD EPYC).", "r²SCAN+rVV10 relaxation (7 atoms, 243 k-points, 4 steps): 9 s on 16 vCPUs (AMD EPYC).", "r²SCAN+rVV10 single point with band energies, 4 runs (7 atoms, 75 k-points): from 8 s (bands at 5 k-points) to 16 s (bands at 55 k-points) on 4 vCPUs (AMD EPYC), summing to 45 s.", "r²SCAN+rVV10+SOC single point with band energies (7 atoms, 36 k-points, bands at 9 k-points): 18 s on 4 vCPUs (AMD EPYC).", "r²SCAN+rVV10+SOC single point with band energies (7 atoms, 36 k-points, with a search for the band edges over many further k-points): 6 s on 16 vCPUs (AMD EPYC).", "Together these used 11 vCPU-minutes."]}}